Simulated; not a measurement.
{"formula": "YRh2GaGe", "space_group": "I4mm", "property": "band gap", "method": {"name": "HSE06, without phonons or spin–orbit coupling", "program": "dft", "known_error": "In our tests HSE06 closed several narrow gaps, of up to 0.3 eV, and an optical one of 0.75 eV. A zero can also be false where the real crystal has a lower symmetry."}, "structure": {"cell": {"a": 4.156, "c": 10.14}, "sites": [["Y", "2a", 0, 0, 0], ["Rh", "4b", 0, 0.5, 0.2472], ["Ga", "2a", 0, 0, 0.3757], ["Ge", "2a", 0, 0, 0.6246]], "relaxed_in": "r²SCAN", "starting_structure": "a guess, made by putting other elements into another crystal's structure, and relaxing or resizing it with learned potentials"}, "values": {"band_gap_eV": 0.0}, "ground_state": {"method": "r²SCAN", "program": "dft", "energy_above_hull_meV_per_atom": 0, "band_gap_eV": 0.0, "magnetic_order": "none"}, "run_times": {"this_property": ["HSE06 single point with band energies (5 atoms, 243 k-points, bands at 7 k-points): 28 s on 16 vCPUs (AMD EPYC)."]}}